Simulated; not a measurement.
{"formula": "Tb3OsO7", "space_group": "Cmcm", "property": "infrared spectrum", "method": {"name": "r²SCAN, from the harmonic vibrations at Γ and the Born charges, with those charges from Berry phases, and with the electronic permittivity in PBEsol+U (U = 2.5 eV on Os)", "program": "our DFT code", "known_error": "In our tests of r²SCAN on 200 measured infrared and Raman lines of 41 crystals, half of the frequencies were within 1.6% and nine in ten within 7%, soft ones worst, but no intensity was compared with a measurement; none of those tests used our PAW files with 4f in the core or was on a magnet."}, "notes": ["By symmetry, the optical modes are 8Ag + 8B1g + 5B2g + 6B3g, seen in Raman spectra alone; 9B1u + 11B2u + 9B3u, seen in infrared spectra alone; and 7Au, seen in neither.", "Only a few kinds of bond are examined in naming a mode's motion, so it may also stretch others.", "The magnetic order has less symmetry than the atoms, and the modes are averaged over its domains, so any splitting that it causes is left out.", "The lines are at their harmonic, transverse frequencies, and a negative one is imaginary. Stability away from Γ wasn't calculated. Intensities are areas, averaged over directions and for a mole of the formula as it's written. A relative one has the largest as 100, and is null where symmetry forbids the line. Brackets give the direction of the field that is absorbed. Only the main shares of the kinetic energy are given.", "The values leave out spin–orbit coupling.", "The remaining notes are on the crystal's structure and ground state.", "Tb is calculated as trivalent, with its 4f electrons held in the core, so their moment and levels are left out. Its PAW file is pslibrary's, regenerated with an added f projector that was set by agreement with VASP.", "Tb's filled 4f level can really lie above the anions' bands, and narrow the gap greatly.", "With spin–orbit coupling a gap in r²SCAN is usually too narrow, so it needn't be nearer the real one than the gap without.", "The ground state's values with spin–orbit coupling are our DFT code's without it, plus the changes that VASP finds in r²SCAN, since our DFT code can't add it with our PAW files that hold 4f electrons in the core.", "The magnetic orders were compared without spin–orbit coupling, which is strong on Os, and can change which is lowest.", "r²SCAN can choose the wrong magnetic order, or give one to a crystal that really has none."], "caution": "Some of these results are doubtful; see the notes after them.", "structure": {"cell": {"a": 10.518, "b": 7.318, "c": 7.378}, "sites": [["Tb", "4a", 0, 0, 0], ["Tb", "8g", 0.2268, 0.2943, 0.25], ["Os", "4b", 0, 0.5, 0], ["O", "4c", 0, 0.4207, 0.25], ["O", "8g", 0.1329, 0.023, 0.25], ["O", "16h", 0.1274, 0.308, 0.5358]], "relaxed_in": "r²SCAN", "starting_structure": "a calculated one from the Materials Project"}, "values": {"infrared_active_lines": 29, "strongest_line_cm-1": null, "as_calculated_for_the_unstable_structure": {"strongest_line_cm-1": 272, "its_intensity_km_per_mol": 1762, "total_intensity_km_per_mol": 12170, "highest_polar_longitudinal_frequency_cm-1": 769, "lines": [{"frequency_cm-1": -43, "symmetry": "B1u (∥ c)", "relative_intensity": 0, "raman_active": false, "kinetic_energy": "Tb 94%"}, {"frequency_cm-1": -38, "symmetry": "B2u (∥ b)", "relative_intensity": 18, "raman_active": false, "kinetic_energy": "Tb 81%"}, {"frequency_cm-1": 83, "symmetry": "B3u (∥ a)", "relative_intensity": 0, "raman_active": false, "kinetic_energy": "Tb 67%, Os 25%"}, {"frequency_cm-1": 86, "symmetry": "Au", "relative_intensity": null, "raman_active": false, "kinetic_energy": "Tb 88%"}, {"frequency_cm-1": 95, "symmetry": "Ag", "relative_intensity": null, "raman_active": true, "kinetic_energy": "Tb 96%"}, {"frequency_cm-1": 95, "symmetry": "Au", "relative_intensity": null, "raman_active": false, "kinetic_energy": "Tb 88%"}, {"frequency_cm-1": 105, "symmetry": "B1u (∥ c)", "relative_intensity": 0, "raman_active": false, "kinetic_energy": "Tb 77%, Os 19%"}, {"frequency_cm-1": 114, "symmetry": "B2u (∥ b)", "relative_intensity": 16, "raman_active": false, "kinetic_energy": "Tb 88%"}, {"frequency_cm-1": 119, "symmetry": "B2g", "relative_intensity": null, "raman_active": true, "kinetic_energy": "O 60%, Tb 40%"}, {"frequency_cm-1": 124, "symmetry": "B1g", "relative_intensity": null, "raman_active": true, "kinetic_energy": "Tb 92%"}, {"frequency_cm-1": 128, "symmetry": "B1u (∥ c)", "relative_intensity": 0, "raman_active": false, "kinetic_energy": "Os 62%, O 19%, Tb 18%"}, {"frequency_cm-1": 129, "symmetry": "Ag", "relative_intensity": null, "raman_active": true, "kinetic_energy": "Tb 96%"}, {"frequency_cm-1": 137, "symmetry": "B2u (∥ b)", "relative_intensity": 9, "raman_active": false, "kinetic_energy": "Tb 54%, Os 33%"}, {"frequency_cm-1": 138, "symmetry": "B1u (∥ c)", "relative_intensity": 4, "raman_active": false, "kinetic_energy": "Os 52%, Tb 37%"}, {"frequency_cm-1": 140, "symmetry": "B1g", "relative_intensity": null, "raman_active": true, "kinetic_energy": "O 77%, Tb 23%"}, {"frequency_cm-1": 154, "symmetry": "Au", "relative_intensity": null, "raman_active": false, "kinetic_energy": "Os 64%, O 23%"}, {"frequency_cm-1": 168, "symmetry": "B3u (∥ a)", "relative_intensity": 20, "raman_active": false, "kinetic_energy": "Tb 67%, O 28%"}, {"frequency_cm-1": 174, "symmetry": "B2g", "relative_intensity": null, "raman_active": true, "kinetic_energy": "Tb 59%, O 41%"}, {"frequency_cm-1": 175, "symmetry": "B3g", "relative_intensity": null, "raman_active": true, "kinetic_energy": "Tb 97%"}, {"frequency_cm-1": 183, "symmetry": "B2u (∥ b)", "relative_intensity": 0, "raman_active": false, "kinetic_energy": "Tb 93%"}, {"frequency_cm-1": 184, "symmetry": "B3u (∥ a)", "relative_intensity": 5, "raman_active": false, "kinetic_energy": "Tb 61%, O 20%, Os 19%"}, {"frequency_cm-1": 189, "symmetry": "B1g", "relative_intensity": null, "raman_active": true, "kinetic_energy": "Tb 75%, O 25%"}, {"frequency_cm-1": 211, "symmetry": "Au", "relative_intensity": null, "raman_active": false, "kinetic_energy": "O 80%"}, {"frequency_cm-1": 227, "symmetry": "B1g", "relative_intensity": null, "raman_active": true, "kinetic_energy": "O 98%"}, {"frequency_cm-1": 230, "symmetry": "B2u (∥ b)", "relative_intensity": 1, "raman_active": false, "kinetic_energy": "Os 85%"}, {"frequency_cm-1": 248, "symmetry": "Ag", "relative_intensity": null, "raman_active": true, "kinetic_energy": "O 97%"}, {"frequency_cm-1": 272, "symmetry": "B1u (∥ c)", "relative_intensity": 100, "raman_active": false, "kinetic_energy": "O 85%"}, {"frequency_cm-1": 293, "symmetry": "B3u (∥ a)", "relative_intensity": 58, "raman_active": false, "kinetic_energy": "O 63%, Tb 34%"}, {"frequency_cm-1": 297, "symmetry": "B2u (∥ b)", "relative_intensity": 14, "raman_active": false, "kinetic_energy": "O 86%"}, {"frequency_cm-1": 310, "symmetry": "B3u (∥ a)", "relative_intensity": 24, "raman_active": false, "kinetic_energy": "O 95%"}, {"frequency_cm-1": 314, "symmetry": "B3g", "relative_intensity": null, "raman_active": true, "kinetic_energy": "O 99%"}, {"frequency_cm-1": 334, "symmetry": "B1u (∥ c)", "relative_intensity": 0, "raman_active": false, "kinetic_energy": "O 79%, Os 18%"}, {"frequency_cm-1": 336, "symmetry": "B2g", "relative_intensity": null, "raman_active": true, "kinetic_energy": "O 100%"}, {"frequency_cm-1": 341, "symmetry": "Au", "relative_intensity": null, "raman_active": false, "kinetic_energy": "O 90%"}, {"frequency_cm-1": 351, "symmetry": "B1g", "relative_intensity": null, "raman_active": true, "kinetic_energy": "O 92%"}, {"frequency_cm-1": 357, "symmetry": "B2u (∥ b)", "relative_intensity": 70, "raman_active": false, "kinetic_energy": "O 66%, Os 25%"}, {"frequency_cm-1": 357, "symmetry": "Ag", "relative_intensity": null, "raman_active": true, "kinetic_energy": "O 100%"}, {"frequency_cm-1": 361, "symmetry": "B3u (∥ a)", "relative_intensity": 5, "raman_active": false, "kinetic_energy": "O 83%, Os 16%"}, {"frequency_cm-1": 371, "symmetry": "Au", "relative_intensity": null, "raman_active": false, "kinetic_energy": "O 98%"}, {"frequency_cm-1": 377, "symmetry": "B3u (∥ a)", "relative_intensity": 32, "raman_active": false, "kinetic_energy": "O 97%"}, {"frequency_cm-1": 385, "symmetry": "B3g", "relative_intensity": null, "raman_active": true, "kinetic_energy": "O 99%"}, {"frequency_cm-1": 386, "symmetry": "B1u (∥ c)", "relative_intensity": 36, "raman_active": false, "kinetic_energy": "O 94%"}, {"frequency_cm-1": 395, "symmetry": "B2g", "relative_intensity": null, "raman_active": true, "kinetic_energy": "O 100%"}, {"frequency_cm-1": 399, "symmetry": "Ag", "relative_intensity": null, "raman_active": true, "kinetic_energy": "O 97%"}, {"frequency_cm-1": 421, "symmetry": "B1g", "relative_intensity": null, "raman_active": true, "kinetic_energy": "O 100%"}, {"frequency_cm-1": 438, "symmetry": "B2u (∥ b)", "relative_intensity": 36, "raman_active": false, "kinetic_energy": "O 97%"}, {"frequency_cm-1": 457, "symmetry": "B2u (∥ b)", "relative_intensity": 20, "raman_active": false, "kinetic_energy": "O 97%"}, {"frequency_cm-1": 469, "symmetry": "B3g", "relative_intensity": null, "raman_active": true, "kinetic_energy": "O 98%"}, {"frequency_cm-1": 482, "symmetry": "Ag", "relative_intensity": null, "raman_active": true, "kinetic_energy": "O 98%"}, {"frequency_cm-1": 502, "symmetry": "B2u (∥ b)", "relative_intensity": 1, "raman_active": false, "kinetic_energy": "O 96%"}, {"frequency_cm-1": 508, "symmetry": "B3u (∥ a)", "relative_intensity": 45, "raman_active": false, "kinetic_energy": "O 94%", "motion": "stretches Os–O"}, {"frequency_cm-1": 524, "symmetry": "B1g", "relative_intensity": null, "raman_active": true, "kinetic_energy": "O 100%"}, {"frequency_cm-1": 532, "symmetry": "Au", "relative_intensity": null, "raman_active": false, "kinetic_energy": "O 93%", "motion": "stretches Os–O"}, {"frequency_cm-1": 536, "symmetry": "B1u (∥ c)", "relative_intensity": 29, "raman_active": false, "kinetic_energy": "O 92%", "motion": "stretches Os–O"}, {"frequency_cm-1": 550, "symmetry": "Ag", "relative_intensity": null, "raman_active": true, "kinetic_energy": "O 100%"}, {"frequency_cm-1": 594, "symmetry": "B2u (∥ b)", "relative_intensity": 41, "raman_active": false, "kinetic_energy": "O 94%", "motion": "stretches Os–O"}, {"frequency_cm-1": 597, "symmetry": "B3u (∥ a)", "relative_intensity": 34, "raman_active": false, "kinetic_energy": "O 98%"}, {"frequency_cm-1": 631, "symmetry": "B2g", "relative_intensity": null, "raman_active": true, "kinetic_energy": "O 100%", "motion": "stretches Os–O"}, {"frequency_cm-1": 678, "symmetry": "B3g", "relative_intensity": null, "raman_active": true, "kinetic_energy": "O 100%", "motion": "stretches Os–O"}, {"frequency_cm-1": 683, "symmetry": "B1g", "relative_intensity": null, "raman_active": true, "kinetic_energy": "O 100%", "motion": "stretches Os–O"}, {"frequency_cm-1": 693, "symmetry": "B1u (∥ c)", "relative_intensity": 72, "raman_active": false, "kinetic_energy": "O 96%", "motion": "stretches Os–O"}, {"frequency_cm-1": 735, "symmetry": "Ag", "relative_intensity": null, "raman_active": true, "kinetic_energy": "O 100%", "motion": "stretches Os–O"}, {"frequency_cm-1": 862, "symmetry": "B3g", "relative_intensity": null, "raman_active": true, "kinetic_energy": "O 100%", "motion": "stretches Os–O"}]}}, "ground_state": {"method": "r²SCAN", "program": "our DFT code", "energy_above_hull_meV_per_atom": 0, "magnetic_order_without_4f_moments": "antiferromagnetic"}, "notes_on_the_results": {"notes": ["HSE06 gave no electronic permittivity. One of its runs stopped before its end. So PBEsol stood in for HSE06, with a U of 2.5 eV on Os. In our tests PBEsol+U's value was 8 to 34% above HSE06's in seven magnets, and 81% in one with a narrow gap, so it doesn't compare well with another crystal's in HSE06.", "No line or strength counts as a value, since the structure is unstable.", "The Born charges, as means over directions and each element's atoms, are 4.14 for Tb, 6.20 for Os and −2.66 for O. A line's dipole needn't follow from the mean Born charges, since their principal values run from 3.37 to 4.82 for Tb and from −5.48 to −1.40 for O.", "An imaginary frequency means that in r²SCAN the crystal would distort along that vibration. Moving the atoms along the vibration at 43i cm⁻¹ would lower the space group to Cmc2_1.", "The remaining notes are on the crystal's structure and ground state.", "The ground state's band edges weren't searched for again with spin–orbit coupling, so its gap with that may be too wide.", "Without a U, the gap in r²SCAN of a compound with moments on an open d shell can be several times too narrow."]}, "run_times": {"this_property": ["Our DFT code, r²SCAN finite-difference Γ-point phonons with their ground state (44 atoms, 48 k-points, spin-polarised): 78 min on 16 vCPUs (AMD EPYC).", "Our DFT code, r²SCAN single point with Berry-phase polarisation, 39 runs (44 atoms, 90 k-points, spin-polarised): 76 s to 8.4 min each on 16 vCPUs, summing to 2.1 h.", "Our DFT code, HSE06 single point (44 atoms, 18 k-points, spin-polarised): 21 min on 16 vCPUs (AMD EPYC).", "Our DFT code, HSE06 DFPT permittivity and Born charges with their ground state, unfinished (44 atoms, 18 k-points, spin-polarised): 10 h on 32 vCPUs (AMD EPYC).", "Our DFT code, PBEsol+U single point, 2 runs (44 atoms, spin-polarised): 20 s (24 k-points) and 44 s (75 k-points) on 16 vCPUs (AMD EPYC).", "Our DFT code, PBEsol+U single point with band energies, 3 runs (44 atoms, 75 k-points, spin-polarised): from 28 s (bands at 8 k-points) to 2.1 min (bands at 75 k-points) on 16 vCPUs (AMD EPYC), summing to 3.6 min.", "Our DFT code, PBEsol+U DFPT permittivity and Born charges with their ground state (44 atoms, 48 k-points, 288-point k-mesh for the field's response in a reduced basis, spin-polarised): 18 min on 32 vCPUs (Intel Xeon).", "Together these used 390 vCPU-hours."]}}